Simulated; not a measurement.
{"step": "SiHF3* → SiHF2* + F*", "face": "PtSi(011)", "about": "Part of a network of reactions for the thermal atomic layer deposition of PtSi on itself. The slab was cut from the crystal at rev-vdW-DF2's lattice (a = 5.657, b = 3.626, c = 5.967 Å), and is 8.2 Å thick, with its lowest 50% of atoms held and Si outermost. In rev-vdW-DF2 it had the lowest surface energy of 37 endings of 9 low-index faces that aren't polar, each in its smallest cell, at chemical potentials midway between those of the film's equilibria with its two neighbouring solids. In rev-vdW-DF2's tests of this slab with Cl, CO and an adatom, a finer k-mesh than the energies' moved an energy of adsorption by up to 0.02 eV (1.4%), and more held layers by 0.11 eV (9.7%), where the percentages are of those energies' mean size.", "method": "Plane-wave PAW DFT in our DFT code. rev-vdW-DF2 made the structures and vibrations, from starts that learned potentials proposed, and r²SCAN+rVV10, optB88-vdW and RPBE are single points on those structures. optB88-vdW is close kin to rev-vdW-DF2, so their agreement shows little, and RPBE has no dispersion, so it binds large fragments too weakly. A star marks what is adsorbed. Each fragment is alone in its cell on a clean face, where a film that grows is crowded and rough. Energies are electronic, with no zero-point energy unless they say so. The slab is Pt48Si48, with its lowest 48 atoms held, in a cell of 1.58 nm² by 27.5 Å, with a dipole correction. Its k-mesh is 2×2 shifted for structures and 2×2 shifted for energies, which are extrapolated from a Gaussian smearing of 0.2 eV. Each energy had a search for lower electronic states. rev-vdW-DF2's also tested for a magnet, and the other methods have spin only where it found one. Wavenumbers are with the slab held still, so by the reduced mass the stretch of a bond to one of its atoms is too low, by up to about half where that atom is much the lighter. Reactants and products are each at their lowest found, and apart, from runs that aren't among those timed here. For a metal complex that any cycle doses, a whole silane, H2, O2, O3 and N2O, that is only among the forms in which it lands from the gas. Free molecules and solids were relaxed in rev-vdW-DF2 too, in cells and meshes of their own, and each method has one cutoff for them and the slab. Atoms count as bonded within 1.22 times the sum of their covalent radii plus 0.1 Å, and hollows of different stacking aren't told apart.", "search": "The learned potential PET-MAD began 18 scans and 40 guesses with the bonds half made, and refined the lowest, which it also tried at 24 other places. Another learned potential climbed from 32 copies of the lowest tops. DFT tried 4 of the lowest paths, and a lower one may exist. Moves between sites and conformers are taken to be faster than the step. One calculator jumped between all these structures, which is the likely cause of any warning on its trajectory's energy.", "known_errors": ["Against 15 barriers of small molecules on Ru, Rh, Ir and NiAl, derived from measurements (three are those of functionals that match molecular beams, one of them RPBE), the mean absolute error was 0.41 eV (46% of the mean size) in rev-vdW-DF2, 0.50 (55%) in r²SCAN+rVV10, 0.35 (39%) in optB88-vdW and 0.16 (18%) in RPBE. On average rev-vdW-DF2 put the 7 from the gas 0.56 eV (77%) too low, the 5 splittings on the surface 0.29 eV (31%) too low and the 3 recombinations 0.28 eV (22%) too high. In rev-vdW-DF2, 29 differences between them of over 0.2 eV (0.87 on average) were 58% off, and 86% had the right sign. So rev-vdW-DF2 missed our pass mark (0.2 eV and 25%, with differences under 50% off and 85% right in sign). RPBE met it. Trends between faces are barely tested. No measured case had a halogen, a precursor or a large ligand, or was on Mo or a silicide.", "A random 162 steps were searched again on PET-MAD alone, about three times as hard and from another seed. In rev-vdW-DF2 its top was over 0.1 eV lower (about 14% of a typical barrier) in 24, and that much higher in 11. Only 10 of the lower ones were converged saddles that lead to the products, and those were at most 0.5 eV lower.", "As a test of the program alone, VASP made r²SCAN+rVV10 single points on the same structures for 1099 steps of smaller fragments without spin. Its barriers differed from our DFT code's by a mean 0.004 eV (0.6% of their mean size), and by at most 0.03."], "outcome": "The top is a saddle that was converged on DFT's forces, with a negative curvature along its mode. DFT relaxations from its two sides gave the structures before and after it. Those could stop at 0.05 eV/Å, so either may be a shelf and no true minimum.", "top_above_the_reactants_eV": {"rev-vdW-DF2": 0.81, "r²SCAN+rVV10": 0.76, "optB88-vdW": 0.88, "RPBE": 1.1, "range": "0.34 eV, 38% of their mean size (0.12 eV without RPBE)"}, "top_above_the_free_molecule_eV": {"rev-vdW-DF2": 0.59, "r²SCAN+rVV10": 0.49, "optB88-vdW": 0.59, "RPBE": 1.21, "range": "0.72 eV, 100% of their mean size (0.10 eV without RPBE)", "signs": "agree"}, "reaction_energy_eV": {"rev-vdW-DF2": -0.96, "r²SCAN+rVV10": -1.2, "optB88-vdW": -0.93, "RPBE": -0.92, "range": "0.28 eV, 28% of their mean size (0.27 eV without RPBE)", "signs": "agree"}, "rates": {"about": "By transition-state theory, at kT/h over the highest in free energy of the top and the two sides, with no tunnelling, diffusion or count of equivalent paths. Where two fragments meet, a constant is per site, and is to be multiplied by both coverages. The adsorbate's atoms vibrate harmonically on a rigid slab, with imaginary modes and those under 50 cm⁻¹ raised to that, which understates the entropy of what is loosely bound.", "°C": [200, 300, 400], "forward": {"rev-vdW-DF2_zero_point_change_to_the_top_eV": -0.05, "rev-vdW-DF2_prefactor_over_the_top_at_300_°C_per_s": "3.2e+11", "log10_rate_constant_per_s": {"rev-vdW-DF2": [3.4, 4.8, 5.8], "r²SCAN+rVV10": [3.9, 5.3, 6.2], "optB88-vdW": [2.6, 4.2, 5.3], "RPBE": [0.3, 2.2, 3.6], "range": [3.6, 3.1, 2.6], "range_without_RPBE": [1.3, 1.1, 0.9]}}, "backward": {"rev-vdW-DF2_zero_point_change_to_the_top_eV": -0.02, "rev-vdW-DF2_prefactor_over_the_top_at_300_°C_per_s": "2.7e+12", "log10_rate_constant_per_s": {"rev-vdW-DF2": [-6.2, -3.0, -0.7], "r²SCAN+rVV10": [-8.2, -4.6, -2.0], "optB88-vdW": [-6.6, -3.3, -0.9], "RPBE": [-8.9, -5.2, -2.5], "range": [2.7, 2.2, 1.8], "range_without_RPBE": [2.0, 1.6, 1.3]}}, "from_the_gas": {"about": "Of an ideal gas that is trapped at every collision, and then either leaves or takes this step, on 15 sites a nm².", "collisions_per_site_and_s_at_10_Pa": [8700.0, 7900.0, 7300.0], "log10_chance_per_collision": {"rev-vdW-DF2": [-9.9, -8.7, -7.8], "r²SCAN+rVV10": [-8.9, -7.8, -7.0], "optB88-vdW": [-9.9, -8.7, -7.8], "RPBE": [-16.5, -14.1, -12.4], "range": [7.6, 6.3, 5.4], "range_without_RPBE": [1.0, 0.9, 0.8]}}}, "in_rev-vdW-DF2": {"apart": {"SiHF3*": "no bond to the slab", "F*": "F to 1 Si", "SiHF2*": "Si to 1 Si"}, "along_the_path": {"before": {"eV_against_the_top_on_the_structures_mesh": -0.76, "parting_Si2–F4_Å": 1.59, "bonded": "no bond to the slab"}, "top": {"eV_against_the_top_on_the_structures_mesh": 0.0, "parting_Si2–F4_Å": 1.8, "bonded": "F to 1 Si"}, "after": {"eV_against_the_top_on_the_structures_mesh": -1.39, "parting_Si2–F4_Å": 3.41, "bonded": "Si to 1 Pt; F to 1 Si"}}, "at_the_top": {"bonds_to_the_slab_Å": {"F4–Si(s)": [1.87]}, "own_bonds_Å": {"F1–Si2": 1.59, "Si2–H3": 1.49, "Si2–F4": 1.8, "Si2–F5": 1.59}, "bader_charge_e": -0.3, "bader_charges_e": {"F1": -0.84, "Si2": 2.89, "H3": -0.59, "F4": -0.91, "F5": -0.84}, "work_function_eV": {"clean": 5.07, "with_it": 5.15}, "largest_move_of_a_slab_atom_Å": 0.22, "wavenumbers_cm-1": "149i 27 50 56 96 211 267 287 380 426 685 770 824 924 2065", "structure_Å": "F1 0.00 0.00 2.82; Si2 0.71 1.19 2.03; H3 -0.41 2.00 1.47; F4 2.13 0.17 1.62; F5 1.52 2.11 3.03; Si(s) 2.36 -0.03 -0.22"}}, "notes": ["SiHF3* is taken as it lands from the gas, with no full bond from its Si to the slab. A form with one may be much lower, and may be the one in which it lands on another face.", "In RPBE the reactant lies above the free molecule at this structure, so that method's rates here mean little."], "run_times": ["a search for a fragment's poses with the learned potential PET-MAD (101 atoms): 485 s on 16 vCPUs (AMD EPYC).", "a search for a step's saddles with the learned potential PET-MAD (101 atoms): 1,115 s on 16 vCPUs (AMD EPYC).", "rev-vdW-DF2 search for a saddle and its ends in our DFT code, with the learned potential PET-MAD choosing the steps, 2 runs (101 atoms): 798 to 1,835 s each on 16 vCPUs (AMD EPYC, Intel Xeon).", "rev-vdW-DF2 relaxation of a slab in our DFT code (96 atoms): 43 s on 16 vCPUs (AMD EPYC).", "rev-vdW-DF2 single point on a slab in our DFT code, with a search for lower electronic states, 3 runs (96 to 101 atoms): 36 to 480 s each on 16 vCPUs (AMD EPYC, Intel Xeon).", "r²SCAN+rVV10 single point on a slab in our DFT code, with a search for lower electronic states, 2 runs (96 to 101 atoms): 139 to 180 s each on 16 vCPUs (AMD EPYC).", "optB88-vdW single point on a slab in our DFT code, with a search for lower electronic states, 2 runs (96 to 101 atoms): 39 to 60 s each on 16 vCPUs (AMD EPYC).", "RPBE single point on a slab in our DFT code, with a search for lower electronic states, 2 runs (96 to 101 atoms): 25 to 32 s each on 16 vCPUs (AMD EPYC).", "searches for saddles and their ends with a learned potential, and not DFT (101 atoms): 47 s on one shared H100.", "rev-vdW-DF2 force constants of an adsorbate by finite differences in our DFT code (101 atoms): 892 s on 16 vCPUs (Intel Xeon)."]}